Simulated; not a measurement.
{"formula": "ScZrCu3", "space_group": "C2/m", "property": "orbital make-up of the electronic states", "method": {"name": "r²SCAN, with Löwdin's projections of the states", "program": "our DFT code", "known_error": "In our tests on 61 crystals, our DFT code and VASP agreed within 0.05 eV on a centre and 1 point on a share nine times in ten, but another choice of orbitals often changes a share by 10 to 60% of itself, and typically moves a centre by 0.1 eV, or by 0.3 for an early metal's d and 0.7 for a metal's p."}, "notes": ["Our DFT code projects the states on free atoms' orbitals, made orthogonal by Löwdin's method, and our own script averages over energy, so counts and shares are approximate.", "A shell's centre is the mean energy of the middle 80% of its filled states, over all its element's atoms, and its marks are the means around their 10% and 90% points. Its count includes its share of the bonds, so a formally empty shell has one too.", "Energies are from the Fermi level, and states are counted down to −12 eV, or −17 for Sc 3d and Zr 4d. A shell may have gaps between its marks, so its centre is a mean and needn't be a level. Weight in a distant band can pull a mark far out, and the centre too.", "Densities of states are of both spins, and are converged to about 5%, except beside narrow peaks and in dips. Those at the Fermi level are averaged over about 0.1 eV, so beside a steep edge they take in its tail.", "The rest of the states lies in shells that aren't named, such as most elements' outer s, or in no orbital, as between the atoms. Most metals' empty p shells aren't projected on, so their neighbours' counts and shares take in part of that weight.", "The d shell of Sc is wide enough to take in part of the neighbours' states, so its weight in the filled states and at the Fermi level can be too high."], "values": {"filled_shells": {"Sc 3d": {"electrons_per_atom": 1.9, "centre_eV": -1.98, "lower_mark_eV": -4.5, "upper_mark_eV": -0.3}, "Zr 4d": {"electrons_per_atom": 3.3, "centre_eV": -2.18, "lower_mark_eV": -4.7, "upper_mark_eV": -0.3}, "Cu 3d": {"electrons_per_atom": 9.7, "centre_eV": -3.56, "lower_mark_eV": -4.5, "upper_mark_eV": -2.7}}, "states_at_the_fermi_level_per_eV_per_atom": 0.46, "mean_states_per_eV_per_atom_in_ranges_from_the_fermi_level": {"−1.5 to 0 eV": 0.57, "−0.3 to 0 eV": 0.52, "0 to 0.3 eV": 0.62, "0 to 1.5 eV": 0.72}, "shares_at_the_fermi_level_percent": {"Zr 4d": 42, "Sc 3d": 23, "Cu 3d": 10, "the rest": 25}, "states_at_the_fermi_level_per_eV_per_atom_of_its_element": {"Sc 3d": 0.52, "Zr 4d": 0.97, "Cu 3d": 0.076}}, "structure": {"cell": {"a": 14.526, "b": 4.444, "c": 5.144, "beta": 103.63}, "sites": [["Sc", "4i", 0.1686, 0, 0.2891], ["Zr", "4i", 0.3873, 0, 0.2938], ["Cu", "4i", 0.021, 0, 0.7735], ["Cu", "4i", 0.2372, 0, 0.8465], ["Cu", "4i", 0.4341, 0, 0.8191]], "relaxed_in": "r²SCAN", "starting_structure": "a calculated one from the Alexandria database"}, "ground_state": {"method": "r²SCAN", "program": "our DFT code", "energy_above_hull_meV_per_atom": 94, "magnetic_order": "none"}, "notes_on_the_results": {"notes": ["Within 1.5 eV of the Fermi level the density of states, per eV and atom and averaged over about 0.1 eV, is highest (1.06) at +0.80 eV. It stays above half of that from +0.12 to +1.33 eV. Within 1.5 eV of the Fermi level it is lowest (0.45) at the upper end of that range."]}, "run_times": {"this_property": ["Our DFT code, r²SCAN single point with density of states (10 atoms, 567 k-points, 3,328-point k-mesh for the density of states): 61 s on 16 vCPUs (AMD EPYC)."]}}